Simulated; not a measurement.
{"formula": "Ba2EuO4", "space_group": "I4/mmm", "property": "plasma frequency and Fermi velocity", "method": {"name": "r²SCAN", "program": "The DFT code and BoltzTraP2 26.3.1", "known_error": "In our tests on 28 metals, its plasma frequencies missed the measured ones by 13% in the median and were mostly too high, most of all in the magnets Fe and FeSn, at 1.7 and 2.6 times the measured."}, "notes": ["BoltzTraP2 interpolated the bands from 2616 irreducible k-points. The sums over the Fermi surface are at 300 K, without spin–orbit coupling. The plasma frequency is Drude's, unscreened. All electrons are taken to have one mean free path λ, which isn't calculated. Correlations that make electrons heavier are left out.", "These are the figures of the magnetic order that is given, and can change much with that order.", "The remaining notes are on the crystal's structure and ground state.", "r²SCAN puts Eu's filled 4f levels too high, which narrows the gap of a compound of divalent Eu or closes it, and its volume can be 5% too small. It also binds trivalent Eu too weakly, by about 0.6 eV for each Eu atom beyond its usual error, in our test against measurement.", "Without a U, r²SCAN can turn an insulating oxide or halide with moments into a metal.", "r²SCAN can choose the wrong magnetic order in a metal."], "caution": "Some of these results are doubtful; see the notes after them.", "structure": {"cell": {"a": 4.389, "c": 13.392}, "sites": [["Ba", "4e", 0, 0, 0.3548], ["Eu", "2a", 0, 0, 0], ["O", "4c", 0, 0.5, 0], ["O", "4e", 0, 0, 0.1658]], "relaxed_in": "r²SCAN", "starting_structure": "a calculated one from the Alexandria database"}, "values": {"plasma_frequency_eV": 1.87, "rms_fermi_velocity_1e5_m_per_s": 4.03, "resistivity_times_mean_free_path_1e-16_ohm_m2": 57.5, "lowest_plasma_frequency_eV": 0.02, "highest_plasma_frequency_eV": 2.29, "resistivity_times_mean_free_path_along_best_axis_1e-16_ohm_m2": 38.3, "resistivity_times_mean_free_path_along_worst_axis_1e-16_ohm_m2": null, "spin_polarisation_of_current_percent": 100}, "ground_state": {"method": "r²SCAN", "program": "dft", "energy_above_hull_meV_per_atom": 16, "magnetic_order": "ferromagnetic", "kind_of_order_is_decided_in_this_method": false}, "notes_on_the_results": {"notes": ["The plasma frequency is 2.29 eV in the ab plane and 0.02 along c, with a root mean square of 1.87.", "The resistivity times λ is 38.3 × 10⁻¹⁶ Ω m² in the ab plane and over 100000 along c, with a harmonic mean of 57.5. A product of over 999 isn't given as a value, since it is only rough, and the k-mesh's noise can make it far too low.", "The mean plasma frequency is 1.87 eV for the majority spin and 0.00 eV for the minority spin, which add in squares. In these sums the two spins have 0.15 and 0.00 states per eV and atom. With one relaxation time, the current's spin polarisation is 100%, in favour of the majority spin.", "A plasma frequency under 0.2 eV may be mostly the k-mesh's noise.", "The remaining notes are on the crystal's structure and ground state.", "Its Eu has a moment of about 6 μB, which marks it as trivalent, or nearly so. The real trivalent ion has no moment in its ground state, since its orbital moment, which is left out here, cancels its spin. r²SCAN also puts its one empty majority-spin 4f level at or just above the Fermi level, which closes any real gap or makes it far too narrow.", "The magnetic order is undecided, since the lowest states are too close to rank with confidence."]}, "run_times": {"this_property": ["r²SCAN single point with band energies, 11 runs (7 atoms, 784 k-points, spin-polarised): from 16 s (bands at 161 k-points) to 42 s (bands at 872 k-points) on 16 vCPUs, summing to 4.5 min.", "BoltzTraP2, band interpolation and Boltzmann transport, 5 runs (7 atoms, 2 bands): from 2 s (65 irreducible k-points) to 45 s (2,616 irreducible k-points) on 4 vCPUs (AMD EPYC), summing to 59 s.", "Together these used 77 vCPU-minutes."]}}